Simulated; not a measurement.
{"formula": "BiCu3S3", "space_group": "P2_12_12_1", "property": "the optical frequencies, with the atoms that move in each", "method": {"name": "lattice dynamics at Γ, starting from the crystal as relaxed in rev-vdW-DF2", "program": "VASP 6.6.1", "run_in": "rev-vdW-DF2", "as_run": ["VASP calculated the vibrations at Γ from displacements in rev-vdW-DF2, for the relaxed crystal."], "in_general": "The harmonic frequencies at the zone centre of the primitive cell are calculated in the ground state's own method and magnetic order, for a metal or an insulator. They leave out the longitudinal shift, anharmonicity and the rest of the zone, so they can't show that a crystal is stable. Against 15 or more crystals' measurements, r²SCAN's and HSE06's highest frequency was typically 2 or 3% off, more if soft. Our DFT code gives the force constants, or VASP the forces on displaced atoms, from which our own scripts take them. The scripts impose the crystal's symmetry and the acoustic sum rule, and find the modes."}, "notes": ["VASP calculated the vibrations at Γ from displacements in rev-vdW-DF2, for the relaxed crystal."], "structure": {"cell": {"a": 6.64, "b": 7.469, "c": 10.619}, "sites": [["Bi", "4a", 0.1266, 0.1689, 0.2597], ["Cu", "4a", 0.026, 0.5466, 0.5449], ["Cu", "4a", 0.0531, 0.1909, 0.6006], ["Cu", "4a", 0.1198, 0.3685, 0.9181], ["S", "4a", 0.0953, 0.8054, 0.4243], ["S", "4a", 0.1075, 0.8194, 0.0688], ["S", "4a", 0.1255, 0.5524, 0.7474]], "relaxed_in": "rev-vdW-DF2", "starting_structure": "a measured one from the Crystallography Open Database"}, "values": {"lowest_optical_vibration_at_Γ_in_cm⁻¹": 24, "highest_vibration_at_Γ_without_the_longitudinal_shift_in_cm⁻¹": 345}, "notes_on_the_results": {"notes": ["Optical vibrations at Γ in cm⁻¹, each with the element that has the largest share of its kinetic energy: 24 (55% Bi), 35 (66% Bi), 40 (74% Cu), 41 (86% Cu), 41 (60% Bi), 42 (76% Bi), 44 (81% Bi), 46 (46% Cu), 48 (62% Bi), 48 (44% Bi), 54 (41% Cu), 55 (68% Cu), 57 (63% Cu), 58 (78% Cu), 60 (61% Cu), 60 (84% Cu), 61 (78% Cu), 62 (73% Cu), 64 (73% Cu), 65 (63% Cu), 66 (65% Cu), 70 (73% Bi), 70 (45% Bi), 73 (91% Cu), 75 (78% Cu), 77 (76% Cu), 79 (73% Cu), 82 (81% Cu), 85 (81% Cu), 86 (74% Cu), 89 (87% Cu), 98 (85% Cu), 99 (80% Cu), 100 (84% Cu), 106 (79% Cu), 117 (72% Cu), 118 (60% Cu), 126 (71% Cu), 127 (84% Cu), 133 (82% Cu), 136 (84% Cu), 141 (79% Cu), 147 (74% Cu), 151 (77% Cu), 151 (71% Cu), 199 (66% S), 200 (75% S), 201 (80% S), 203 (70% S), 218 (77% S), 221 (77% S), 222 (68% S), 224 (70% S), 226 (68% S), 228 (75% S), 237 (81% S), 239 (69% S), 248 (84% S), 248 (85% S), 254 (84% S), 255 (76% S), 259 (90% S), 262 (86% S), 264 (92% S), 274 (86% S), 280 (92% S), 281 (89% S), 292 (91% S), 298 (81% S), 301 (91% S), 303 (80% S), 308 (88% S), 310 (88% S), 311 (82% S), 311 (86% S), 325 (86% S), 325 (92% S), 339 (85% S), 340 (84% S), 341 (85% S), 345 (82% S). In a polar crystal these are the transverse frequencies.", "Each element's frequency in cm⁻¹, if one of its atoms moved in every primitive cell, all in step, with the other atoms held, as a root mean square over sites and directions: Bi 88, Cu 134 and S 252. The root mean square of all the frequencies at Γ, with the three acoustic ones as zero, is 190 cm⁻¹."]}, "run_times": {"this_calculation": ["VASP, rev-vdW-DF2 forces in one displaced cell for Γ phonons, 42 runs (28 atoms, 48 k-points): 7.1 to 14 min each on 16 vCPUs, summing to 8.5 h."]}}